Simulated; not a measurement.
{"formula": "LaAgSeS", "space_group": "R-3m", "property": "relaxed structure and formation energy", "method": {"name": "r²SCAN+rVV10", "program": "dft", "known_error": "On compounds with a large volume per atom in our tests, it missed measured formation enthalpies by 0.06 eV per atom and volumes by 1.7% on average. Its competing phases and elements may have used one too. Put on one zero, their energies agreed within 0.13 meV per atom in nine of ten, but about one magnetic run in fifty ended in another state."}, "notes": ["A learned potential took the relaxation's first steps, and DFT finished it. No distortion of lower symmetry was looked for, except any that an order of spins or orbitals brings, so the crystal may be unstable against one.", "The hull is built from a list of measured and predicted phases of these elements, in the same method. Most of those were relaxed by a learned potential and then loosely by DFT, which in a few left the potential's cell as it was.", "In our tests the cohesive energies of 22 transition metals missed by 0.4 eV per atom on average, and a compound carries its elements' errors in proportion.", "Our list of phases has no other structure of this formula, so none was compared.", "r²SCAN+rVV10 puts Cu's and Ag's filled d levels too high, so such a compound's gap is typically 0.6 to 1.1 eV too narrow, and can close."], "caution": "Some of these results are doubtful; see the notes after them.", "values": {"formation_energy_eV_per_atom": -1.56, "energy_above_hull_meV_per_atom": 41, "cohesive_energy_eV_per_atom": 4.85, "band_gap_eV": 2.05, "gap_is_direct": false, "least_direct_gap_eV": 2.1, "density_g_per_cm3": 5.9, "volume_Å3_per_atom": 25.19, "magnetic_order": "none", "dimensions_of_bonding": 3, "is_polar": false, "nearest_neighbours_Å": {"Ag–Se": 2.71, "La–S": 2.79}, "neighbours": {"Ag": "4 Se (1 at 2.71 and 3 at 2.79 Å) and 3 Ag at 3.20 Å [AgSe₄ tetrahedron]", "La": "4 S (3 at 2.79 and 1 at 2.95 Å) and 3 Se at 3.22 Å", "Se": "4 Ag (1 at 2.71 and 3 at 2.79 Å) and 3 La at 3.22 Å", "S": "4 La (3 at 2.79 and 1 at 2.95 Å)"}, "shortest_distances_of_other_pairs_Å": {"Ag–La": 3.81}, "lowest_mixture_of_other_formulas": [{"formula": "La2SeS2", "space_group": "Pnma", "share_of_atoms": 0.625, "formation_energy_eV_per_atom": -2.487, "structure_is_from": "our own calculations"}, {"formula": "Ag2Se", "space_group": "P2_12_12_1", "share_of_atoms": 0.375, "formation_energy_eV_per_atom": -0.125, "structure_is_from": "the Materials Project"}], "energy_above_that_mixture_meV_per_atom": 41}, "structure": {"cell": {"a": 4.573, "c": 33.375}, "sites": [["Ag", "6c", 0, 0, 0.1937], ["La", "6c", 0, 0, 0.3908], ["Se", "6c", 0, 0, 0.1124], ["S", "6c", 0, 0, 0.3025]], "relaxed_in": "r²SCAN+rVV10", "before_relaxation": {"source": "a calculated one from the Alexandria database", "space_group": "R-3m", "cell": {"a": 4.605, "c": 33.599}, "sites": [["Ag", "6c", 0, 0, 0.1944], ["La", "6c", 0, 0, 0.3901], ["Se", "6c", 0, 0, 0.112], ["S", "6c", 0, 0, 0.3026]]}}, "notes_on_the_results": {"notes": ["In a separate calculation of its elastic constants at 0 K, a strain lowered the structure's energy, so it came out mechanically unstable. These values are for it undistorted.", "The formation energy is relative to fcc Ag, double hcp La, trigonal Se and orthorhombic S₈.", "No moments survive from a start with parallel spins.", "The band gap is indirect, from a point near k = (0.1, 0, 0.83) to Γ. At their nearest, the two edges' k-points lie 0.23 Å⁻¹ apart. The least direct gap lies at Γ. Here k is in the reciprocal axes of the conventional cell."]}, "run_times": {"relaxation_and_ground_state": ["The learned potential PET-MAD, first guess at the structure, which DFT may not use (8 atoms): 8 s on 4 vCPUs (AMD EPYC).", "r²SCAN+rVV10 single point, 2 runs (8 atoms): 11 s (50 k-points, spin-polarised) and 12 s (242 k-points) on 4 vCPUs (AMD EPYC).", "r²SCAN+rVV10 relaxation (8 atoms, 50 k-points, 6 steps): 13 s on 4 vCPUs (AMD EPYC).", "r²SCAN+rVV10 single point with band energies, 2 runs (8 atoms, 50 k-points): 8 s (bands at 20 k-points) and 15 s (bands at 57 k-points) on 4 vCPUs (AMD EPYC).", "Together these used 4.5 vCPU-minutes."]}}